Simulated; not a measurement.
{"formula": "Ca2MgWN4", "space_group": "Pmn2_1", "property": "dielectric response", "method": {"name": "r²SCAN perturbation theory, at 0 K", "program": "dft", "known_error": "In our tests against measurements, in r²SCAN, electronic permittivities under 5, in transition metals' compounds, were typically 10% off (4 crystals), and static ones under 20 were 4% off (85, mostly measured at room temperature)."}, "notes": ["The indices and the reflectance, at normal incidence, hold well below the gap and above the vibrations, and the polarisability is by Clausius and Mossotti's relation. A single permittivity is a mean over directions, and the single index and the reflectance follow from the mean electronic permittivity. The principal indices are listed lowest first, and the birefringence is their spread.", "Tensors have x along a and y in the plane of a and b, and a Born tensor is that of the atom at its site's listed position, with a row for each direction of the field. An element's sites are numbered in the structure's order.", "The listed frequencies are harmonic, at Γ and transverse, with each degenerate set given once. Stability away from Γ wasn't calculated.", "The static permittivity is for a cell that keeps its shape, so it leaves out any part from a piezoelectric strain.", "The values leave out spin–orbit coupling.", "The remaining notes are on the crystal's structure and ground state.", "The gap in r²SCAN is typically 20 to 30% too narrow, by our tests."], "caution": "Some of these results are doubtful; see the notes after them.", "structure": {"cell": {"a": 7.071, "b": 6.418, "c": 5.427}, "sites": [["Ca", "4b", 0.2471, 0.1762, 0], ["Mg", "2a", 0, 0.3476, 0.4828], ["W", "2a", 0, 0.6616, 0.9754], ["N", "2a", 0, 0.3936, 0.104], ["N", "2a", 0, 0.6379, 0.6376], ["N", "4b", 0.2273, 0.8069, 0.0517]], "relaxed_in": "r²SCAN", "starting_structure": "a calculated one from the Alexandria database"}, "values": {"static_permittivity": 9.77, "electronic_permittivity": 4.68, "ionic_permittivity": 5.09, "refractive_index": 2.16, "principal_refractive_indices": [2.133, 2.17, 2.184], "birefringence": 0.051, "reflectance_below_the_gap": 0.135, "electronic_polarisability_Å3_per_formula_unit": 16.2, "static_permittivity_tensor": [[10.2, 0, 0], [0, 8.46, 0], [0, 0, 10.7]], "electronic_permittivity_tensor": [[4.77, 0, 0], [0, 4.55, 0], [0, 0, 4.71]], "born_charges_e": [{"site": "Ca", "mean": 2.29, "tensor": [[2.02, 0.25, -0.06], [-0.24, 2.56, 0.12], [0.31, 0.3, 2.29]]}, {"site": "Mg", "mean": 2.12, "tensor": [[2.62, 0, 0], [0, 1.57, -0.09], [0, 0.45, 2.18]]}, {"site": "W", "mean": 3.09, "tensor": [[3.38, 0, 0], [0, 2.81, -0.26], [0, -0.2, 3.08]]}, {"site": "N1", "mean": -2.41, "tensor": [[-1.69, 0, 0], [0, -3.64, 0.73], [0, 0.91, -1.91]]}, {"site": "N2", "mean": -2.35, "tensor": [[-1.69, 0, 0], [0, -1.2, -0.13], [0, 0, -4.16]]}, {"site": "N3", "mean": -2.52, "tensor": [[-3.34, -1.2, -0.51], [-0.79, -2.32, -0.2], [-0.52, -0.32, -1.89]]}], "infrared_active_frequencies_cm-1": [120, 130, 170, 181, 204, 205, 206, 218, 243, 261, 263, 278, 300, 308, 334, 335, 345, 369, 382, 388, 424, 452, 461, 468, 476, 500, 537, 546, 652, 709, 752, 761, 784, 905, 913], "permittivity_that_each_adds": [0.01, 0.0, 0.0, 0.04, 0.07, 0.28, 0.92, 0.0, 0.22, 0.22, 0.63, 0.0, 0.01, 0.0, 0.11, 0.03, 0.0, 0.27, 0.0, 0.01, 0.13, 0.34, 0.05, 0.22, 0.14, 0.09, 0.0, 0.03, 0.58, 0.02, 0.24, 0.33, 0.08, 0.01, 0.02], "other_optical_frequencies_cm-1": [102, 140, 178, 209, 270, 324, 371, 464, 511, 702], "highest_polar_longitudinal_frequency_cm-1": 926}, "ground_state": {"method": "r²SCAN", "program": "dft", "energy_above_hull_meV_per_atom": 35, "magnetic_order": "none"}, "notes_on_the_results": {"notes": ["The k-mesh may be coarse for the vibrations. It wasn't refined further, since a small error in their forces would change the static permittivity by under 4%.", "Of the 5.09 that the ions add to the mean permittivity, 0.92 comes from the vibration at 206 cm⁻¹ (kinetic energy 68% Ca and 22% W), 0.63 from that at 263 cm⁻¹ (83% Mg) and 0.58 from that at 652 cm⁻¹ (90% N and 10% W). The lowest vibration that adds 0.1 or more is at 205 cm⁻¹ (71% Ca and 21% W), and adds 0.28. The polar vibrations' mean frequency, weighted by what each adds and taken over inverse squares, is 298 cm⁻¹.", "The lowest optical vibration's kinetic energy is 57% W, 22% Ca and 16% N, and the highest one's 98% N.", "The stiffness against its softest strain is too small, or too uncertain, to tell whether the structure is mechanically stable."]}, "run_times": {"this_property": ["r²SCAN DFPT Γ-point phonons, permittivity and Born charges with their ground state (16 atoms, 48 k-points, further k-points of its own for the field's response): 67 s on 16 vCPUs (Intel Xeon)."]}}